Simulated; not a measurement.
{"formula": "UPo3", "space_group": "P2_1/m", "property": "effective masses", "method": {"name": "r²SCAN+rVV10 without spin–orbit coupling or phonons, as the bare bands' conductivity masses, averaged over each edge's carriers at 300 K", "program": "The DFT code and BoltzTraP2 26.3.1", "known_error": "Our tests don't cover masses that fail their checks, or that are from a gap under 0.1 eV."}, "notes": ["Carrier masses, by BoltzTraP2 on the DFT code's bands in r²SCAN+rVV10 without spin–orbit coupling, whose gap is 0.08 eV. They are averaged over the carriers in all of a band edge's valleys at 300 K, with one relaxation time. The figures in these notes are only a guide, and aren't given as values.", "In reality an actinide's 5f bands are much changed by spin–orbit coupling and by correlation, which are left out, so the figures for any edge that is made of them are only a rough guide.", "The remaining notes are on the crystal's structure and ground state.", "One compound that might be among its lowest competing phases, U₁₁Po₂₀ (structure by analogy, space group P4, with 31 atoms in its primitive cell), went uncalculated, so the energy above the hull may be too low.", "Nearly all the compounds of Po from which the hull is built are copies of like elements' compounds, so a missing competing phase is likelier than usual.", "A partly filled 5f shell has several states in r²SCAN, and a calculation can end in one that is up to 0.1 eV per atom above the lowest, with another gap and another ranking of the magnetic orders. In our tests, r²SCAN's volumes for metals with moments on uranium ran from 4% too small to 7% too large.", "Without spin–orbit coupling, the gap in r²SCAN+rVV10 of a compound of Pb, Bi or Po can be far wider than the real one, as it is in PbTe and Bi₂Te₃.", "r²SCAN+rVV10 can choose the wrong magnetic order, or give one to a crystal that really has none."], "caution": "Some of these results are doubtful; see the notes after them.", "structure": {"cell": {"a": 6.386, "b": 4.319, "c": 10.656, "beta": 98.09}, "sites": [["U", "2e", 0.2193, 0.25, 0.3434], ["Po", "2e", 0.0607, 0.25, 0.8291], ["Po", "2e", 0.6049, 0.25, 0.8445], ["Po", "2e", 0.7352, 0.25, 0.4316]], "relaxed_in": "r²SCAN+rVV10", "starting_structure": "a guess, made by putting other elements into another crystal's structure, with its cell estimated from like compounds, by learned potentials and a fit to DFT's volumes"}, "values": {"electron_mass_mₑ": null, "hole_mass_mₑ": null}, "ground_state": {"method": "r²SCAN+rVV10", "program": "dft", "energy_above_hull_meV_per_atom": 80, "magnetic_order": "antiferromagnetic"}, "notes_on_the_results": {"notes": ["Electrons: 0.14 mₑ at 4° from the normal to the bc plane, 2.12 at 4° from c and 5.01 along b, with a harmonic mean of 0.39. Within the layers the mass runs from 0.14 mₑ along a to 5.01 along b, with a harmonic mean of 0.28. Their density-of-states mass, with all bands and valleys, is 1.47 mₑ. At the edge's own wavevector, the next band of its spin lies 0.36 eV higher. Among the states within 0.1 eV of the edge, that vertical distance falls to about 0.13 eV.", "Holes: 0.53 mₑ along b, 2.60 at 2° from the normal to the bc plane and 21.7 at 2° from c, with a harmonic mean of 1.30. Within the layers the mass runs from 0.53 mₑ along b to 2.62 along a, with a harmonic mean of 0.88. Their density-of-states mass, with all bands and valleys, is 2.38 mₑ. At the edge's own wavevector, the next band of its spin lies 0.21 eV lower. Among the states within 0.1 eV of the edge, that vertical distance falls to about 0.03 eV.", "The magnetic cell is twice as large as the crystal's primitive cell. That folds the bands, so the next band can be the same one, brought from another wavevector.", "With a gap under 0.1 eV the masses are unsure, since a slight error in the levels could close it, or change a light mass greatly.", "The remaining notes are on the crystal's structure and ground state.", "The crystal lies 80 meV per atom above another structure of this formula, one built by analogy with a form of UTe₃, in space group Cmcm.", "The ground state's moments on uranium are the spins alone, without the orbital moments that spin–orbit coupling brings. The real moments on uranium, and their order, may be quite different, and in many such metals they vanish."]}, "run_times": {"this_property": ["r²SCAN+rVV10 single point with band energies, with its SCF unconverged, 12 runs (16 atoms, 168 k-points, spin-polarised): from 4.0 min to 24 min (both of those: bands at 320 k-points) on 16 vCPUs, summing to 2.6 h.", "r²SCAN+rVV10 single point with band energies, 6 runs (16 atoms, 168 k-points, spin-polarised): from 13 min (bands at 320 k-points) to 18 min (bands at 32 k-points) on 32 vCPUs, summing to 96 min.", "BoltzTraP2, band interpolation and Boltzmann transport (16 atoms, 26 bands, 730 irreducible k-points): 29 s on 4 vCPUs (AMD EPYC).", "Together these used 93 vCPU-hours."]}}